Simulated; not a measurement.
{"material": "W(110) on MgGa₂O₄(001) (spinel structure)", "family": "metal films on oxides and halides", "design": {"metal": "W(110)", "substrate": "MgGa2O4(001)"}, "interface": "W(110) on MgGa₂O₄(001) (spinel structure)", "metal_structure": "bcc", "model": "A clean film on a clean face, at 0 K. It is strained to a common cell with at least six of its atoms to a layer, and never to a smaller one or a multiple of that, even where the two lattices match, so it usually meets the face at many different sites. The work of adhesion is the work to part them, or twice the metal's surface energy if that is less. The contact angle follows from it by the Young–Dupré equation.", "method": "r²SCAN+rVV10 with PAW at 450 eV, in the DFT code. The learned potential PET-MAD searched for the face's reconstruction and the film's placing, and DFT relaxed the lowest that it found, with the ceramic's lower half held and the film's outer layers rigid. There is no dipole correction. Each material's crystal and surface energy, and an insulator's band edges, were calculated once beforehand, and aren't among this design's timed runs.", "check_against_measurements": {"summary": "The work of adhesion was compared with published wetting, mostly read at second hand (Harding 1970, Ogino 1973, Li 1992, Gladkikh 2015, and others). Nearly all is of liquid drops, whose works were divided by 0.78, the median ratio of the liquids' measured tensions to the calculated surface energies. On 46 pairs, changes were 0.73 J/m² off, against 0.84 for predicting none, but changes of substrate alone were no better than predicting none, and Fe, Co and Ni on silica came out about 1 J/m² too low. So the least change is supported only for a change of metal. A single contact angle, fitted to all pairs, does better, at 0.60. Pairs that reacted in the laboratory were left out, though some are allowed here, such as Ti on MgO. The angle was not scored, and the height and the barrier are unchecked. Three pairs that were found later, on Y₂O₃ and BaTiO₃, were missed by 0.4 to 0.6 J/m², and leave those figures nearly as they are. Only 16 of the listed crystals were compared, so the rest are unchecked, as are films of Sb, Bi and compounds.", "properties": {"work of adhesion": {"bar": "missed, with an error in a change of 0.73 J/m² where at most 0.45 was allowed, and 73% of signs right where 80% were needed", "least_change_taken_as_resolved": "0.8 J/m²"}}, "failed": {"a work of adhesion's change between two substrates": "an error in a change of 0.68 J/m², against a bar of 0.45 and 0.60 for predicting no change"}}, "warnings": ["This face is polar, so half of its outermost plane was moved to the slab's other side. A real one may be compensated otherwise."], "work_of_adhesion_J_per_m2": 1.36, "work_to_part_J_per_m2": 1.36, "work_to_part_before_sides_relax_J_per_m2": 2.72, "work_to_part_by_PET_MAD_J_per_m2": 0.95, "given_back_as_sides_relax_J_per_m2": {"film": 0.18, "ceramic": 1.18}, "contact_angle_degrees": 131, "metal_surface_energy_J_per_m2": 3.91, "ceramic_surface_energy_mean_of_both_faces_J_per_m2": 1.37, "first_layer_above_highest_ceramic_atom_angstrom": 2.01, "first_layer_to_nearest_ceramic_atom": {"W–Mg": {"least_angstrom": 2.95, "mean_angstrom": 3.56, "film_atoms": 19, "film_atoms_near_the_least": 7, "near_means_within_angstrom": 0.35}, "W–O": {"least_angstrom": 2.02, "mean_angstrom": 2.58, "film_atoms": 19, "film_atoms_near_the_least": 10, "near_means_within_angstrom": 0.35}, "W–Ga": {"least_angstrom": 2.57, "mean_angstrom": 3.07, "film_atoms": 19, "film_atoms_near_the_least": 9, "near_means_within_angstrom": 0.35}}, "in_the_top_angstrom_of_a_cell_of_the_bare_face": "8 O, 3 Mg and 4 Ga", "area_angstrom2": 138.4, "film_principal_strains": [0.0253, 0.0058], "angle_as_laid_between_film_shortest_in_plane_bond_and_face_shortest_repeat_degrees": 18.4, "k_mesh": [3, 2, 1], "electron_barrier_with_HSE06_edges_eV": 1.09, "ceramic_HSE06_gap_on_its_mesh_eV": 5.2, "barrier_range_over_the_middle_atoms_eV": 1.15, "barrier_definition": "The bulk's HSE06 conduction edge, lined up on the electrostatic potential at the slab's middle atoms, less the slab's r²SCAN+rVV10 Fermi level. The range is the span of those atoms' line-ups. That span is between single sites of a thin, relaxed slab, and isn't the mean's error. In 173 test designs the innermost atoms alone moved the mean by at most about 0.25 eV.", "bulk_HSE06_and_r2SCAN_edges_seconds_on_16_CPUs": 27, "structure_relaxed_by_PET_MAD": {"cell_angstrom": [[5.883, 5.883, 0.0], [-11.766, 11.766, 0.0], [0.0, 0.0, 26.581]], "elements": ["Mg", "Mg", "O", "O", "O", "O", "O", "O", "O", "O", "Ga", "Ga", "Ga", "Ga", "Ga", "Ga", "Ga", "Ga", "O", "O", "O", "O", "O", "O", "O", "O", "Mg", "Mg", "Mg", "Mg", "O", "O", "O", "O", "O", "O", "O", "O", "Ga", "Ga", "Ga", "Ga", "Ga", "Ga", "Ga", "Ga", "O", "O", "O", "O", "O", "O", "O", "O", "Mg", "Mg", "Mg", "Mg", "O", "O", "O", "O", "O", "O", "O", "O", "Ga", "Ga", "Ga", "Ga", "Ga", "Ga", "Ga", "Ga", "O", "O", "O", "O", "O", "O", "O", "O", "Mg", "Mg", "Mg", "Mg", "O", "O", "O", "O", "O", "O", "O", "O", "Ga", "Ga", "Ga", "Ga", "Ga", "Ga", "Ga", "Ga", "O", "O", "O", "O", "O", "O", "O", "O", "Mg", "Mg", "W", "W", "W", "W", "W", "W", "W", "W", "W", "W", "W", "W", "W", "W", "W", "W", "W", "W", "W", "W", "W", "W", "W", "W", "W", "W", "W", "W", "W", "W", "W", "W", "W", "W", "W", "W", "W", "W", "W", "W", "W", "W", "W", "W", "W", "W", "W", "W", "W", "W", "W", "W", "W", "W", "W", "W", "W", "W", "W", "W", "W", "W", "W", "W", "W", "W", "W", "W", "W", "W", "W", "W", "W", "W", "W", "W"], "positions_angstrom": [[-1.439, 1.466, 5.757], [-7.322, 7.349, 5.757], [0.004, 5.614, 5.52], [-5.879, 11.498, 5.52], [-0.006, 11.727, 5.5], [-5.889, 17.61, 5.5], [0.004, 2.979, 5.5], [-5.88, 8.862, 5.5], [-0.006, 9.092, 5.522], [-5.889, 14.975, 5.522], [-7.309, 16.177, 5.784], [-1.426, 10.294, 5.784], [-1.409, 4.402, 5.764], [-7.292, 10.286, 5.764], [1.422, 4.412, 5.784], [-4.461, 10.296, 5.784], [1.407, 10.305, 5.764], [-4.476, 16.188, 5.764], [3.06, 5.731, 5.735], [-2.824, 11.614, 5.735], [-3.066, 5.73, 5.709], [-8.949, 11.613, 5.709], [2.822, 3.096, 5.731], [-3.061, 8.98, 5.731], [-2.819, 3.093, 5.712], [-8.702, 8.976, 5.712], [1.44, 1.476, 5.753], [-4.443, 7.359, 5.753], [-0.002, 7.354, 6.497], [-5.885, 13.237, 6.497], [1.621, 4.428, 7.716], [-4.262, 10.312, 7.716], [-4.273, 4.397, 7.688], [-10.156, 10.281, 7.688], [4.261, 4.395, 7.716], [-1.622, 10.278, 7.716], [-1.611, 4.428, 7.688], [-7.494, 10.312, 7.688], [-8.793, 14.712, 7.816], [-2.91, 8.828, 7.816], [2.905, 8.835, 7.774], [-2.978, 14.718, 7.774], [-2.906, 5.873, 7.773], [-8.789, 11.756, 7.773], [2.908, 5.879, 7.814], [-2.975, 11.763, 7.814], [-1.558, 7.348, 7.798], [-7.441, 13.232, 7.798], [4.197, 7.361, 7.781], [-1.686, 13.244, 7.781], [-4.199, 7.348, 7.779], [-10.082, 13.231, 7.779], [1.556, 7.36, 7.799], [-4.328, 13.243, 7.799], [-0.0, 10.296, 8.787], [-5.883, 16.179, 8.787], [-0.0, 4.412, 8.787], [-5.883, 10.296, 8.787], [-2.881, 8.605, 9.794], [-8.844, 14.509, 9.773], [2.917, 8.721, 9.74], [-2.932, 14.643, 9.719], [-2.965, 6.008, 9.845], [-8.822, 11.863, 9.718], [2.928, 6.021, 9.724], [-2.947, 12.027, 9.83], [-10.327, 13.193, 9.712], [-4.414, 7.322, 9.732], [1.485, 7.33, 9.752], [-4.501, 13.303, 9.73], [-1.422, 7.322, 9.738], [-7.356, 13.224, 9.738], [-1.45, 1.462, 9.727], [-7.326, 7.451, 9.747], [-0.038, 2.786, 9.957], [-5.756, 8.723, 10.0], [0.03, 8.649, 10.026], [-5.917, 14.624, 9.93], [0.027, 0.088, 9.923], [-5.84, 6.043, 10.072], [-0.194, 5.927, 10.11], [-5.934, 11.9, 9.956], [2.957, 5.689, 11.708], [-3.09, 12.328, 11.871], [-2.869, 4.344, 11.03], [-8.9, 10.32, 10.912], [-1.295, 8.464, 12.395], [-7.309, 13.352, 11.754], [-1.411, 1.229, 11.71], [-7.223, 7.606, 11.764], [1.397, 1.431, 11.726], [-4.153, 8.11, 12.305], [1.48, 7.049, 11.66], [-4.624, 13.371, 11.721], [-5.838, 17.614, 11.924], [-0.282, 11.899, 12.132], [0.027, 5.582, 12.111], [-6.086, 11.914, 11.972], [-0.051, 2.696, 11.984], [-5.913, 9.059, 11.988], [0.49, 8.562, 12.025], [-5.9, 14.758, 11.936], [1.481, 4.204, 12.128], [-4.682, 10.626, 12.172], [1.687, 9.896, 12.49], [-4.598, 16.175, 12.102], [-1.936, 10.941, 12.374], [-7.36, 16.085, 12.118], [-1.317, 4.113, 12.23], [-7.369, 10.428, 12.133], [-2.875, 9.442, 11.59], [2.914, 2.831, 11.788], [-4.599, 16.21, 14.307], [-5.846, 18.748, 14.528], [-7.053, 21.184, 14.411], [1.902, 9.077, 14.457], [0.653, 11.424, 14.479], [-0.726, 13.862, 14.524], [-1.817, 16.426, 14.28], [-3.085, 18.963, 14.495], [-4.284, 21.543, 14.323], [-5.532, 23.987, 14.59], [3.441, 11.842, 14.57], [2.028, 14.138, 14.254], [0.978, 16.749, 14.375], [-0.33, 19.246, 14.502], [-1.523, 21.823, 14.306], [-8.628, 18.468, 14.57], [4.864, 14.514, 14.391], [-2.19, 11.142, 14.425], [-3.451, 13.668, 14.551], [-5.439, 14.796, 16.608], [-6.616, 17.252, 16.605], [-7.882, 19.75, 16.661], [1.086, 7.699, 16.706], [-0.166, 10.102, 16.64], [-1.394, 12.573, 16.65], [-2.654, 15.088, 16.611], [-3.831, 17.56, 16.596], [-5.089, 20.07, 16.637], [-6.303, 22.507, 16.64], [2.66, 10.432, 16.643], [1.371, 12.896, 16.634], [0.152, 15.364, 16.577], [-1.059, 17.845, 16.6], [-2.33, 20.367, 16.596], [-3.513, 22.844, 16.617], [4.143, 13.226, 16.648], [2.926, 15.676, 16.608], [1.707, 18.161, 16.634], [-4.64, 16.167, 18.846], [-5.878, 18.644, 18.846], [-7.117, 21.121, 18.846], [1.863, 9.045, 18.846], [0.624, 11.522, 18.846], [-0.614, 14.0, 18.846], [-1.853, 16.477, 18.846], [-3.091, 18.954, 18.846], [-4.33, 21.431, 18.846], [-5.568, 23.908, 18.846], [3.411, 11.832, 18.846], [2.172, 14.309, 18.846], [0.934, 16.786, 18.846], [-0.305, 19.263, 18.846], [-1.543, 21.74, 18.846], [-8.665, 18.334, 18.846], [4.959, 14.619, 18.846], [-2.162, 11.213, 18.846], [-3.401, 13.69, 18.846], [-5.414, 14.774, 21.081], [-6.652, 17.251, 21.081], [-7.891, 19.728, 21.081], [1.089, 7.652, 21.081], [-0.15, 10.129, 21.081], [-1.388, 12.606, 21.081], [-2.627, 15.083, 21.081], [-3.866, 17.56, 21.081], [-5.104, 20.037, 21.081], [-6.343, 22.514, 21.081], [2.637, 10.439, 21.081], [1.398, 12.916, 21.081], [0.16, 15.393, 21.081], [-1.079, 17.87, 21.081], [-2.317, 20.347, 21.081], [-3.556, 22.824, 21.081], [4.185, 13.225, 21.081], [2.947, 15.702, 21.081], [1.708, 18.18, 21.081]]}, "structure_relaxed_by_DFT": {"cell_angstrom": [[5.883, 5.883, 0.0], [-11.766, 11.766, 0.0], [0.0, 0.0, 26.581]], "elements": ["Mg", "Mg", "O", "O", "O", "O", "O", "O", "O", "O", "Ga", "Ga", "Ga", "Ga", "Ga", "Ga", "Ga", "Ga", "O", "O", "O", "O", "O", "O", "O", "O", "Mg", "Mg", "Mg", "Mg", "O", "O", "O", "O", "O", "O", "O", "O", "Ga", "Ga", "Ga", "Ga", "Ga", "Ga", "Ga", "Ga", "O", "O", "O", "O", "O", "O", "O", "O", "Mg", "Mg", "Mg", "Mg", "O", "O", "O", "O", "O", "O", "O", "O", "Ga", "Ga", "Ga", "Ga", "Ga", "Ga", "Ga", "Ga", "O", "O", "O", "O", "O", "O", "O", "O", "Mg", "Mg", "Mg", "Mg", "O", "O", "O", "O", "O", "O", "O", "O", "Ga", "Ga", "Ga", "Ga", "Ga", "Ga", "Ga", "Ga", "O", "O", "O", "O", "O", "O", "O", "O", "Mg", "Mg", "W", "W", "W", "W", "W", "W", "W", "W", "W", "W", "W", "W", "W", "W", "W", "W", "W", "W", "W", "W", "W", "W", "W", "W", "W", "W", "W", "W", "W", "W", "W", "W", "W", "W", "W", "W", "W", "W", "W", "W", "W", "W", "W", "W", "W", "W", "W", "W", "W", "W", "W", "W", "W", "W", "W", "W", "W", "W", "W", "W", "W", "W", "W", "W", "W", "W", "W", "W", "W", "W", "W", "W", "W", "W", "W", "W"], "positions_angstrom": [[-1.439, 1.466, 5.757], [-7.322, 7.349, 5.757], [0.004, 5.614, 5.52], [-5.879, 11.498, 5.52], [-0.006, 11.727, 5.5], [-5.889, 17.61, 5.5], [0.004, 2.979, 5.5], [-5.88, 8.862, 5.5], [-0.006, 9.092, 5.522], [-5.889, 14.975, 5.522], [-7.309, 16.177, 5.784], [-1.426, 10.294, 5.784], [-1.409, 4.402, 5.764], [-7.292, 10.286, 5.764], [1.422, 4.412, 5.784], [-4.461, 10.296, 5.784], [1.407, 10.305, 5.764], [-4.476, 16.188, 5.764], [3.06, 5.731, 5.735], [-2.824, 11.614, 5.735], [-3.066, 5.73, 5.709], [-8.949, 11.613, 5.709], [2.822, 3.096, 5.731], [-3.061, 8.98, 5.731], [-2.819, 3.093, 5.712], [-8.702, 8.976, 5.712], [1.44, 1.476, 5.753], [-4.443, 7.359, 5.753], [-0.002, 7.354, 6.497], [-5.885, 13.237, 6.497], [1.621, 4.428, 7.716], [-4.262, 10.312, 7.716], [-4.273, 4.397, 7.688], [-10.156, 10.281, 7.688], [4.261, 4.395, 7.716], [-1.622, 10.278, 7.716], [-1.611, 4.428, 7.688], [-7.494, 10.312, 7.688], [-8.793, 14.712, 7.816], [-2.91, 8.828, 7.816], [2.905, 8.835, 7.774], [-2.978, 14.718, 7.774], [-2.906, 5.873, 7.773], [-8.789, 11.756, 7.773], [2.908, 5.879, 7.814], [-2.975, 11.763, 7.814], [-1.558, 7.348, 7.798], [-7.441, 13.232, 7.798], [4.197, 7.361, 7.781], [-1.686, 13.244, 7.781], [-4.199, 7.348, 7.779], [-10.082, 13.231, 7.779], [1.556, 7.36, 7.799], [-4.328, 13.243, 7.799], [0.0, 10.296, 8.787], [-5.883, 16.179, 8.787], [0.0, 4.412, 8.787], [-5.883, 10.296, 8.787], [-2.884, 8.614, 9.777], [-8.832, 14.504, 9.753], [2.927, 8.708, 9.711], [-2.927, 14.65, 9.707], [-2.955, 6.008, 9.828], [-8.811, 11.856, 9.705], [2.941, 6.007, 9.697], [-2.934, 12.027, 9.81], [-10.327, 13.19, 9.726], [-4.41, 7.329, 9.753], [1.483, 7.317, 9.748], [-4.5, 13.306, 9.739], [-1.415, 7.331, 9.744], [-7.343, 13.216, 9.745], [-1.433, 1.454, 9.738], [-7.31, 7.464, 9.755], [-0.028, 2.78, 9.929], [-5.761, 8.716, 9.958], [0.033, 8.639, 9.982], [-5.919, 14.611, 9.891], [0.035, 0.094, 9.902], [-5.838, 6.044, 10.053], [-0.163, 5.946, 10.055], [-5.916, 11.91, 9.928], [2.966, 5.661, 11.649], [-3.064, 12.322, 11.829], [-2.863, 4.319, 10.992], [-8.895, 10.322, 10.918], [-1.329, 8.431, 12.326], [-7.299, 13.349, 11.754], [-1.42, 1.222, 11.701], [-7.213, 7.605, 11.756], [1.434, 1.437, 11.717], [-4.161, 8.099, 12.262], [1.52, 7.038, 11.633], [-4.589, 13.39, 11.717], [-5.827, 17.619, 11.958], [-0.242, 11.891, 12.11], [0.045, 5.579, 12.085], [-6.064, 11.913, 11.982], [-0.038, 2.704, 11.999], [-5.907, 9.076, 11.994], [0.465, 8.509, 12.019], [-5.901, 14.768, 11.926], [1.471, 4.186, 12.072], [-4.656, 10.62, 12.114], [1.708, 9.8, 12.392], [-4.609, 16.163, 12.051], [-1.911, 10.94, 12.344], [-7.374, 16.074, 12.083], [-1.306, 4.135, 12.167], [-7.345, 10.438, 12.086], [-2.89, 9.456, 11.576], [2.925, 2.839, 11.758], [-4.647, 16.227, 14.306], [-5.9, 18.746, 14.49], [-7.106, 21.203, 14.376], [1.868, 9.127, 14.391], [0.639, 11.504, 14.49], [-0.751, 13.872, 14.449], [-1.854, 16.43, 14.275], [-3.136, 18.962, 14.426], [-4.322, 21.558, 14.317], [-5.591, 23.987, 14.542], [3.383, 11.851, 14.525], [2.022, 14.164, 14.25], [0.965, 16.756, 14.337], [-0.379, 19.248, 14.451], [-1.549, 21.801, 14.304], [-8.681, 18.478, 14.501], [4.818, 14.532, 14.347], [-2.197, 11.164, 14.399], [-3.48, 13.675, 14.483], [-5.472, 14.804, 16.551], [-6.661, 17.264, 16.56], [-7.919, 19.768, 16.593], [1.058, 7.711, 16.628], [-0.192, 10.116, 16.591], [-1.439, 12.588, 16.592], [-2.676, 15.095, 16.547], [-3.878, 17.567, 16.54], [-5.122, 20.089, 16.576], [-6.349, 22.523, 16.595], [2.62, 10.453, 16.593], [1.352, 12.921, 16.596], [0.125, 15.38, 16.528], [-1.112, 17.852, 16.545], [-2.36, 20.375, 16.538], [-3.558, 22.856, 16.556], [4.116, 13.243, 16.585], [2.899, 15.692, 16.563], [1.668, 18.174, 16.566], [-4.672, 16.18, 18.784], [-5.91, 18.657, 18.784], [-7.149, 21.134, 18.784], [1.831, 9.058, 18.784], [0.592, 11.535, 18.784], [-0.646, 14.012, 18.784], [-1.885, 16.489, 18.784], [-3.124, 18.966, 18.784], [-4.362, 21.444, 18.784], [-5.601, 23.921, 18.784], [3.379, 11.845, 18.784], [2.14, 14.322, 18.784], [0.902, 16.799, 18.784], [-0.337, 19.276, 18.784], [-1.575, 21.753, 18.784], [-8.697, 18.347, 18.784], [4.927, 14.631, 18.784], [-2.195, 11.225, 18.784], [-3.433, 13.702, 18.784], [-5.446, 14.786, 21.019], [-6.684, 17.263, 21.019], [-7.923, 19.74, 21.019], [1.057, 7.664, 21.019], [-0.182, 10.142, 21.019], [-1.421, 12.619, 21.019], [-2.659, 15.096, 21.019], [-3.898, 17.573, 21.019], [-5.136, 20.05, 21.019], [-6.375, 22.527, 21.019], [2.605, 10.451, 21.019], [1.366, 12.928, 21.019], [0.128, 15.406, 21.019], [-1.111, 17.883, 21.019], [-2.35, 20.36, 21.019], [-3.588, 22.837, 21.019], [4.153, 13.238, 21.019], [2.914, 15.715, 21.019], [1.676, 18.192, 21.019]]}, "notes_on_the_results": {"warnings": ["The ceramic's top, from which the height is taken, is at its highest O, and 0.34 Å above the bare face's. Of the atoms in its outer 1 Å, 5 of 16 O have risen by 0.14 to 0.48 Å, 8 of 8 Ga have risen by 0.13 to 0.34 Å, 4 of 16 O have sunk by 0.11 to 0.22 Å and 3 of 6 Mg have sunk by 0.14 to 0.23 Å. The rest have kept their heights within 0.1 Å."]}, "run_times": ["search of a film's placings with PET-MAD (188 atoms): 414 s on 16 vCPUs (AMD EPYC).", "r²SCAN+rVV10 relaxation of a slab, 5 runs (76 to 188 atoms): 54 to 1,274 s each on 16 vCPUs (AMD EPYC, Intel Xeon).", "r²SCAN+rVV10 levels of a slab (188 atoms): 241 s on 16 vCPUs (AMD EPYC)."]}